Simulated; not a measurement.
{"series": "Core levels after adsorption of compounds of Al on Mo(110), with half a layer of O in threefold hollows (2×1)", "what_changes": "the ligands", "about": "These values are gathered from the members' own records, and the series may have further members that aren't given here. A pair of members is compared in the methods that have both. The methods disagree on it if two put it in opposite orders, each by more than any stated margin, and it's otherwise too close to tell if one is within that margin. Signs are counted likewise. A percentage is null where the mean size is within the margin. Agreement between methods doesn't show that they're right.", "quantities": [{"quantity": "Al 2p3/2 binding energy from the Fermi level, in eV", "methods_and_checks": ["Plane-wave PAW DFT in VASP 6.6.1, as the difference of total energies with and without a core hole, corrected on a surface for the hole's periodic images. Each functional takes the same structure, which r²SCAN+rVV10 in our DFT code relaxed, mostly from a learned potential's proposal. Each element's binding energies are tied to one measured line, so the functionals' agreement on their size shows little, and it's their changes between members that test them. The runs have a frozen core, and on our test molecules r²SCAN's 2p shifts of Al, Si, P and S were on average 6 to 7% larger than all-electron PySCF's, by up to 0.6 eV, and some metals' were off by as large a share or more. A small shift whose initial- and final-state parts nearly cancel can be off by a larger one. A member with unlike atoms of an element gives the sort that its note names. Unless the quantity names an element, that atom can be of another element from one member to the next, as the one that binds comes first. Outside metals each face has its own zero, its vacuum level, so a change of binding energy between faces includes that of their potentials, and spectra wouldn't show it as it stands. Members can differ in their site and coverage, and their own records have the known errors."], "members": [{"member": "AlCl3", "note": "2p3/2 of Al in AlCl3, bonded to 3 Cl, and to O of the surface; its sort is unchecked against measurements", "r²SCAN": 75.11, "RPBE": 74.98, "PBEsol": 74.82}, {"member": "AlMe2Cl", "note": "2p3/2 of Al in AlMe2Cl, bonded to 2 C and Cl, and to O of the surface; its sort is unchecked against measurements", "r²SCAN": 73.42, "RPBE": 73.45, "PBEsol": 73.31}, {"member": "AlMe3", "note": "2p3/2 of Al in AlMe3, bonded to 3 C, and to O of the surface; its sort is unchecked against measurements", "r²SCAN": 72.84, "RPBE": 72.88, "PBEsol": 72.74}, {"member": "AlMe2(OiPr)", "note": "2p3/2 of Al in AlMe2(OiPr), bonded to O and 2 C, and to O of the surface; its sort is unchecked against measurements", "r²SCAN": 73.19, "RPBE": 73.24, "PBEsol": 73.09}, {"member": "AlEt3", "note": "2p3/2 of Al in AlEt3, bonded to 3 C, and to O of the surface; its sort is unchecked against measurements", "r²SCAN": 72.54, "RPBE": 72.57, "PBEsol": 72.46}], "agreement": {"margin": 0.1, "all methods": {"on_each_member's_sign": {"agree": 5, "disagree": 0}, "on_each_pair's_order": {"agree": 10, "disagree": 0}}, "RPBE against r²SCAN": {"on_each_member's_sign": {"agree": 5, "disagree": 0}, "on_each_pair's_order": {"agree": 10, "disagree": 0}, "mean_difference": 0.004, "mean_absolute_difference_as_percent_of_the_mean_size": 0.1, "mean_absolute_difference_in_changes_between_members_as_percent_of_their_mean_size": 6.5}, "PBEsol against r²SCAN": {"on_each_member's_sign": {"agree": 5, "disagree": 0}, "on_each_pair's_order": {"agree": 10, "disagree": 0}, "mean_difference": -0.136, "mean_absolute_difference_as_percent_of_the_mean_size": 0.2, "mean_absolute_difference_in_changes_between_members_as_percent_of_their_mean_size": 7.5}}}, {"quantity": "shift of the named atom's line from the free molecule's, in eV", "methods_and_checks": ["Plane-wave PAW DFT in VASP 6.6.1, as the difference of total energies with and without a core hole, corrected on a surface for the hole's periodic images. Each functional takes the same structure, which r²SCAN+rVV10 in our DFT code relaxed, mostly from a learned potential's proposal. Each element's binding energies are tied to one measured line, so the functionals' agreement on their size shows little, and it's their changes between members that test them. The runs have a frozen core, and on our test molecules r²SCAN's 2p shifts of Al, Si, P and S were on average 6 to 7% larger than all-electron PySCF's, by up to 0.6 eV, and some metals' were off by as large a share or more. A small shift whose initial- and final-state parts nearly cancel can be off by a larger one. A member with unlike atoms of an element gives the sort that its note names. Unless the quantity names an element, that atom can be of another element from one member to the next, as the one that binds comes first. Outside metals each face has its own zero, its vacuum level, so a change of binding energy between faces includes that of their potentials, and spectra wouldn't show it as it stands. Members can differ in their site and coverage, and their own records have the known errors."], "members": [{"member": "AlCl3", "note": "2p3/2 of Al in AlCl3, bonded to 3 Cl, and to O of the surface; counted from free AlCl3's Al bonded to 3 Cl; its sort is unchecked against measurements", "r²SCAN": -2.44, "RPBE": -2.51, "PBEsol": -2.43}, {"member": "AlMe2Cl", "note": "2p3/2 of Al in AlMe2Cl, bonded to 2 C and Cl, and to O of the surface; counted from free AlMe2Cl's Al bonded to 2 C and Cl; its sort is unchecked against measurements", "r²SCAN": -1.94, "RPBE": -1.98, "PBEsol": -1.9}, {"member": "AlMe3", "note": "2p3/2 of Al in AlMe3, bonded to 3 C, and to O of the surface; counted from free AlMe3's Al bonded to 3 C; its sort is unchecked against measurements", "r²SCAN": -1.4, "RPBE": -1.5, "PBEsol": -1.42}, {"member": "AlMe2(OiPr)", "note": "2p3/2 of Al in AlMe2(OiPr), bonded to O and 2 C, and to O of the surface; counted from free AlMe2(OiPr)'s Al bonded to O and 2 C; its sort is unchecked against measurements", "r²SCAN": -1.15, "RPBE": -1.2, "PBEsol": -1.13}, {"member": "AlEt3", "note": "2p3/2 of Al in AlEt3, bonded to 3 C, and to O of the surface; counted from free AlEt3's Al bonded to 3 C; its sort is unchecked against measurements", "r²SCAN": -1.27, "RPBE": -1.37, "PBEsol": -1.26}], "agreement": {"margin": 0.1, "all methods": {"on_each_member's_sign": {"agree": 5, "disagree": 0}, "on_each_pair's_order": {"agree": 10, "disagree": 0}}, "RPBE against r²SCAN": {"on_each_member's_sign": {"agree": 5, "disagree": 0}, "on_each_pair's_order": {"agree": 10, "disagree": 0}, "mean_difference": -0.072, "mean_absolute_difference_as_percent_of_the_mean_size": 4.4, "mean_absolute_difference_in_changes_between_members_as_percent_of_their_mean_size": 5.2}, "PBEsol against r²SCAN": {"on_each_member's_sign": {"agree": 5, "disagree": 0}, "on_each_pair's_order": {"agree": 10, "disagree": 0}, "mean_difference": 0.012, "mean_absolute_difference_as_percent_of_the_mean_size": 1.2, "mean_absolute_difference_in_changes_between_members_as_percent_of_their_mean_size": 4.0}}}, {"quantity": "Cl 2p3/2 binding energy from the Fermi level, in eV", "methods_and_checks": ["Plane-wave PAW DFT in VASP 6.6.1, as the difference of total energies with and without a core hole, corrected on a surface for the hole's periodic images. Each functional takes the same structure, which r²SCAN+rVV10 in our DFT code relaxed, mostly from a learned potential's proposal. Each element's binding energies are tied to one measured line, so the functionals' agreement on their size shows little, and it's their changes between members that test them. The runs have a frozen core, and on our test molecules r²SCAN's 2p shifts of Al, Si, P and S were on average 6 to 7% larger than all-electron PySCF's, by up to 0.6 eV, and some metals' were off by as large a share or more. A small shift whose initial- and final-state parts nearly cancel can be off by a larger one. A member with unlike atoms of an element gives the sort that its note names. Unless the quantity names an element, that atom can be of another element from one member to the next, as the one that binds comes first. Outside metals each face has its own zero, its vacuum level, so a change of binding energy between faces includes that of their potentials, and spectra wouldn't show it as it stands. Members can differ in their site and coverage, and their own records have the known errors."], "members": [{"member": "AlCl3", "note": "2p3/2 of Cl in AlCl3, bonded to Al, and to Mo of the surface; its sort is unchecked against measurements", "r²SCAN": 199.19, "RPBE": 199.2, "PBEsol": 199.18}, {"member": "AlMe2Cl", "note": "2p3/2 of Cl in AlMe2Cl, bonded to Al, and to 2 Mo of the surface; its sort is unchecked against measurements", "r²SCAN": 199.17, "RPBE": 199.19, "PBEsol": 199.2}], "agreement": {"margin": 0.1, "all methods": {"on_each_member's_sign": {"agree": 2, "disagree": 0}, "on_each_pair's_order": {"agree": 0, "disagree": 0, "too_close_to_tell": 1}}, "RPBE against r²SCAN": {"on_each_member's_sign": {"agree": 2, "disagree": 0}, "on_each_pair's_order": {"agree": 0, "disagree": 0, "too_close_to_tell": 1}, "mean_difference": 0.015, "mean_absolute_difference_as_percent_of_the_mean_size": 0.0, "mean_absolute_difference_in_changes_between_members_as_percent_of_their_mean_size": null}, "PBEsol against r²SCAN": {"on_each_member's_sign": {"agree": 2, "disagree": 0}, "on_each_pair's_order": {"agree": 0, "disagree": 0, "too_close_to_tell": 1}, "mean_difference": 0.01, "mean_absolute_difference_as_percent_of_the_mean_size": 0.0, "mean_absolute_difference_in_changes_between_members_as_percent_of_their_mean_size": null}}}, {"quantity": "shift from the substrate's own line, of a surface atom that the species has changed, in eV", "methods_and_checks": ["Plane-wave PAW DFT in VASP 6.6.1, as the difference of total energies with and without a core hole, corrected on a surface for the hole's periodic images. Each functional takes the same structure, which r²SCAN+rVV10 in our DFT code relaxed, mostly from a learned potential's proposal. Each element's binding energies are tied to one measured line, so the functionals' agreement on their size shows little, and it's their changes between members that test them. The runs have a frozen core, and on our test molecules r²SCAN's 2p shifts of Al, Si, P and S were on average 6 to 7% larger than all-electron PySCF's, by up to 0.6 eV, and some metals' were off by as large a share or more. A small shift whose initial- and final-state parts nearly cancel can be off by a larger one. A member with unlike atoms of an element gives the sort that its note names. Unless the quantity names an element, that atom can be of another element from one member to the next, as the one that binds comes first. Outside metals each face has its own zero, its vacuum level, so a change of binding energy between faces includes that of their potentials, and spectra wouldn't show it as it stands. Members can differ in their site and coverage, and their own records have the known errors."], "members": [{"member": "AlCl3", "note": "3d5/2 of surface Mo bonded to O and 10 Mo, and to Cl of the species; its sort is unchecked against measurements", "r²SCAN": 0.02, "RPBE": 0.0, "PBEsol": 0.01}, {"member": "AlMe2Cl", "note": "3d5/2 of surface Mo bonded to O and 10 Mo, and to Cl of the species; its sort is unchecked against measurements", "r²SCAN": 0.29, "RPBE": 0.24, "PBEsol": 0.24}, {"member": "AlMe3", "note": "3d5/2 of surface Mo bonded to O and 10 Mo, and to C of the species; its sort is unchecked against measurements", "r²SCAN": 0.28, "RPBE": 0.22, "PBEsol": 0.23}, {"member": "AlMe2(OiPr)", "note": "3d5/2 of surface Mo bonded to 2 O and 10 Mo, and to O of the species; its sort is unchecked against measurements", "r²SCAN": 0.48, "RPBE": 0.43, "PBEsol": 0.44}, {"member": "AlEt3", "note": "3d5/2 of surface Mo bonded to H, O and 10 Mo, and to C of the species; its sort is unchecked against measurements", "r²SCAN": 0.24, "RPBE": 0.19, "PBEsol": 0.2}], "agreement": {"margin": 0.1, "all methods": {"on_each_member's_sign": {"agree": 4, "disagree": 0, "too_close_to_tell": 1}, "on_each_pair's_order": {"agree": 7, "disagree": 0, "too_close_to_tell": 3}}, "RPBE against r²SCAN": {"on_each_member's_sign": {"agree": 4, "disagree": 0, "too_close_to_tell": 1}, "on_each_pair's_order": {"agree": 7, "disagree": 0, "too_close_to_tell": 3}, "mean_difference": -0.046, "mean_absolute_difference_as_percent_of_the_mean_size": 17.6, "mean_absolute_difference_in_changes_between_members_as_percent_of_their_mean_size": 8.2}, "PBEsol against r²SCAN": {"on_each_member's_sign": {"agree": 4, "disagree": 0, "too_close_to_tell": 1}, "on_each_pair's_order": {"agree": 7, "disagree": 0, "too_close_to_tell": 3}, "mean_difference": -0.038, "mean_absolute_difference_as_percent_of_the_mean_size": 14.5, "mean_absolute_difference_in_changes_between_members_as_percent_of_their_mean_size": 9.3}}}, {"quantity": "C 1s binding energy from the Fermi level, in eV", "methods_and_checks": ["Plane-wave PAW DFT in VASP 6.6.1, as the difference of total energies with and without a core hole, corrected on a surface for the hole's periodic images. Each functional takes the same structure, which r²SCAN+rVV10 in our DFT code relaxed, mostly from a learned potential's proposal. Each element's binding energies are tied to one measured line, so the functionals' agreement on their size shows little, and it's their changes between members that test them. The runs have a frozen core, and on our test molecules r²SCAN's 2p shifts of Al, Si, P and S were on average 6 to 7% larger than all-electron PySCF's, by up to 0.6 eV, and some metals' were off by as large a share or more. A small shift whose initial- and final-state parts nearly cancel can be off by a larger one. A member with unlike atoms of an element gives the sort that its note names. Unless the quantity names an element, that atom can be of another element from one member to the next, as the one that binds comes first. Outside metals each face has its own zero, its vacuum level, so a change of binding energy between faces includes that of their potentials, and spectra wouldn't show it as it stands. Members can differ in their site and coverage, and their own records have the known errors."], "members": [{"member": "AlMe2Cl", "note": "1s of C in AlMe2Cl, bonded to 3 H and Al; its sort is unchecked against measurements", "r²SCAN": 283.29, "RPBE": 283.44, "PBEsol": 283.38}, {"member": "AlMe3", "note": "1s of C in AlMe3, bonded to 3 H and Al, and to Mo of the surface; its sort is unchecked against measurements", "r²SCAN": 283.35, "RPBE": 283.41, "PBEsol": 283.44}, {"member": "AlMe2(OiPr)", "note": "1s of C in AlMe2(OiPr), bonded to H, O and 2 C; its sort is unchecked against measurements", "r²SCAN": 286.12, "RPBE": 286.07, "PBEsol": 286.09}, {"member": "AlEt3", "note": "1s of C in AlEt3, bonded to 2 H, C and Al, and to Mo of the surface; its sort is unchecked against measurements", "r²SCAN": 283.22, "RPBE": 283.28, "PBEsol": 283.36}], "agreement": {"margin": 0.1, "all methods": {"on_each_member's_sign": {"agree": 4, "disagree": 0}, "on_each_pair's_order": {"agree": 3, "disagree": 0, "too_close_to_tell": 3}}, "RPBE against r²SCAN": {"on_each_member's_sign": {"agree": 4, "disagree": 0}, "on_each_pair's_order": {"agree": 4, "disagree": 0, "too_close_to_tell": 2}, "mean_difference": 0.055, "mean_absolute_difference_as_percent_of_the_mean_size": 0.0, "mean_absolute_difference_in_changes_between_members_as_percent_of_their_mean_size": 6.8}, "PBEsol against r²SCAN": {"on_each_member's_sign": {"agree": 4, "disagree": 0}, "on_each_pair's_order": {"agree": 3, "disagree": 0, "too_close_to_tell": 3}, "mean_difference": 0.0725, "mean_absolute_difference_as_percent_of_the_mean_size": 0.0, "mean_absolute_difference_in_changes_between_members_as_percent_of_their_mean_size": 5.8}}}]}